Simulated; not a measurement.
{"formula": "Rb2Cu3PdF12", "space_group": "R-3m", "property": "magnetic ground state among collinear orders", "method": {"name": "r²SCAN", "program": "dft", "known_error": "On insulators without a U in our tests, it told rightly whether a magnet has a net moment or is an antiferromagnet in 124 of 135, missed measured ordered moments by 0.4 μB on average, and gave an order to 9 of 22 that really have none. Its competing phases and elements may have used any of our builds. Put on one zero, their energies agreed within 0.13 meV per atom in nine of ten, but about one magnetic run in fifty ended in another state."}, "notes": ["The moments are spins alone, and a site's is that within a sphere whose radius is about 0.4 of its atom's shortest bond.", "A label such as F1 counts that element's sites, in the structure's order."], "caution": "Some of these results are doubtful; see the notes after them.", "structure": {"cell": {"a": 7.005, "c": 19.575}, "sites": [["Rb", "6c", 0, 0, 0.391], ["Cu", "9d", 0.5, 0, 0.5], ["Pd", "3a", 0, 0, 0], ["F", "18h", 0.1321, 0.8679, 0.1879], ["F", "18h", 0.1323, 0.8677, 0.9449]], "relaxed_in": "r²SCAN", "starting_structure": "a calculated one from the Alexandria database"}, "values": {"magnetic_order": "antiferromagnetic", "kind_of_order_is_decided_in_this_method": false, "net_moment_μB_per_formula_unit": 0.0, "site_moments_μB": {"Cu": [0.77, -0.77], "F1": [0.11, -0.11, 0.0]}, "list_of_orders": [{"order": "spins opposed in 2/3 of the Cu–Cu pairs at 3.50 Å, 2/3 at 6.06 Å and 1/3 at 6.83 Å", "energy_meV_per_magnetic_atom": -26}, {"order": "spins opposed in 2/3 of the Cu–Cu pairs at 3.50 Å, 2/3 at 6.06 Å and 2/3 at 6.83 Å", "energy_meV_per_magnetic_atom": -26}, {"order": "the ground state's order (spins opposed in 2/3 of the Cu–Cu pairs at 3.50 Å, 1/3 at 6.06 Å and 1/3 at 6.83 Å)", "energy_meV_per_magnetic_atom": -26}, {"order": "spins opposed in 2/3 of the Cu–Cu pairs at 3.50 Å, 1/3 at 6.06 Å and 2/3 at 6.83 Å", "energy_meV_per_magnetic_atom": -25}, {"order": "parallel spins", "energy_meV_per_magnetic_atom": 0}]}, "ground_state": {"method": "r²SCAN", "program": "dft", "energy_above_hull_meV_per_atom": 9}, "notes_on_the_results": {"notes": ["By their coarse meshes of k-points, the list's energies can be several meV off.", "The magnetic order is undecided, since the lowest states are too close to rank with confidence. One of them has a net moment of 1.0 μB per formula unit, and the values are for another. Spins are opposed in 2/3 of the Cu–Cu pairs at 3.50 Å. The spins form (110) layers 1.8 Å apart, two up and two down.", "This is the lowest state found from eight collinear starts. The list's distances and energies, per Cu, are from rougher runs with fewer k-points, on the structure relaxed from parallel spins. With the two compared states relaxed and with the full k-points, this state lies 28 meV per Cu below parallel spins. The order that is lowest in the list has no final run to set against this one, so the pattern of the opposed spins is in doubt. The gap depends on the order: in r²SCAN and on the same k-points, another state, with a net moment of 1.0 μB per formula unit, has a gap that is 0.17 eV narrower. The list leaves out further states, from −13.3 up.", "In its magnetic order, a distortion shifts atoms by up to 0.04 Å, which is averaged out in the structure that is given.", "Without a U, the gap in r²SCAN of a compound with moments on an open d shell can be several times too narrow."]}}